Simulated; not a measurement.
{"formula": "Cs3Na2CeBr9", "space_group": "P-3m1", "property": "band gap", "method": {"name": "HSE06, without phonons or spin–orbit coupling, but for the values that name the coupling", "program": "dft", "known_error": "In our three tests on gaps that end in an empty f level, HSE06 without spin–orbit coupling lay 0 to 1.1 eV above the measured optical gap."}, "notes": ["The change that spin–orbit coupling makes to the gap is from HSE06 made self-consistent with it.", "The remaining notes are on the crystal's structure and ground state.", "r²SCAN leaves the 4f electron of trivalent Ce at the Fermi level, which can make an insulator a metal. A partly filled 4f shell has several states in r²SCAN, and a calculation can end in one that is up to 0.1 eV per atom above the lowest."], "caution": "The crystal's structure or ground state is in some doubt; see the notes after the results.", "values": {"band_gap_eV": 1.4, "gap_type": "direct", "valence_top_at": "A", "conduction_bottom_at": "A", "least_direct_gap_eV": 1.4, "band_gap_with_spin_orbit_eV": 1.14, "least_direct_gap_with_spin_orbit_eV": 1.14}, "structure": {"cell": {"a": 7.974, "c": 9.826}, "sites": [["Cs", "1a", 0, 0, 0], ["Cs", "2d", "1/3", "2/3", 0.2861], ["Na", "2d", "1/3", "2/3", 0.8487], ["Ce", "1b", 0, 0, 0.5], ["Br", "3e", 0.5, 0, 0], ["Br", "6i", 0.1649, 0.8351, 0.6607]], "relaxed_in": "r²SCAN+rVV10", "starting_structure": "a calculated one from the Alexandria database"}, "ground_state": {"method": "r²SCAN+rVV10", "program": "dft", "energy_above_hull_meV_per_atom": 41, "band_gap_eV": 0.32, "magnetic_order": "none"}, "notes_on_the_results": {"notes": ["The remaining notes are on the crystal's structure and ground state.", "Its Ce comes out tetravalent, with no moment, which is doubtful in a compound without N, O, F or Cl: in our tests Ce was trivalent in all 30 such compounds that had a gap and a measured structure, though most of their formulas ask for that. So the real crystal, if it exists, may have moments on Ce, and then a narrower gap or none, whatever the method's usual error."]}, "run_times": {"this_property": ["HSE06 single point with band energies, 3 runs (15 atoms): from 1.9 min (9 k-points, bands at 4 k-points) to 3.7 min (36 k-points, bands at 3 k-points) on 16 vCPUs (Intel Xeon), summing to 7.7 min.", "r²SCAN+SOC single point with band energies (15 atoms, 36 k-points, with a search for the band edges over many further k-points): 29 s on 16 vCPUs (Intel Xeon).", "HSE06+SOC single point (15 atoms, 18 k-points): 10 min on 16 vCPUs (Intel Xeon).", "r²SCAN single point, 2 runs (15 atoms): 8 s (18 k-points) and 14 s (100 k-points) on 4 vCPUs (AMD EPYC).", "r²SCAN single point with band energies (15 atoms, 4×4×4 k-mesh, bands at 38 k-points): 17 s on 16 vCPUs (Intel Xeon).", "r²SCAN single point with band energies (15 atoms, 4×4×4 k-mesh, bands at 8 k-points): 10 s on 4 vCPUs (AMD EPYC).", "Together these used 5.1 vCPU-hours."]}}